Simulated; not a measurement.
{"material": "amorphous Zr₀.₉Ti₀.₁O₂ on Ge₇Sn", "family": "amorphous insulators on silicon, germanium and other cubic channels", "design": {"channel": "Ge7Sn", "host": "Zr", "guest": "Ti", "share": 0.1, "nitrogen": 0}, "what": "one periodic stack of amorphous Zr₀.₉Ti₀.₁O₂ and Ge₇Sn(001), with two interfaces", "formula": "Sn12Ti4Zr38Ge76O100", "method": "A stack is periodic, with two abrupt interfaces on Ge₇Sn(001), and has no native oxide, interlayer, hydrogen or fixed charge. The insulator has just enough extra anions to take the electrons of the faces' cut bonds. The channel is an unstrained, ordered cell of eight atoms, and not a random alloy. The insulator was melted and quenched between the faces by the learned potential PET-MAD, with every mass set to 25 u, under restraints that keep the channel whole, its back bonds free of anions, the anions apart and the film unpolarised. Then r²SCAN relaxed it for up to about eight steps at one k-point, with the channel's inner planes held, and lined up the two sides by the potentials at their atoms. The insulator's edges are medians over 6 cells of the glass alone, which PET-MAD quenched and r²SCAN relaxed. They are from PBE0 with 1/ε∞ of exact exchange, in one snapshot of PET-MAD's zero-point and 300 K vibrations. The channel's edges are HSE06's at r²SCAN's lattice, with the valence edge raised as spin–orbit coupling raises r²SCAN's. The code is our DFT code, but for the channel's lattice and spin–orbit shift and the glass's ε∞, which are VASP's.", "check_against_measurements": {"summary": "This method failed its check, against internal photoemission from one group on 12 channels and photoemission from seven groups on silicon. Between channels, a change in the insulator's conduction edge over the channel's valence edge was 0.68 eV off (root mean square), where 0.5 was allowed and predicting no change gives 0.70. A change of insulator was 0.69 eV off for electrons, against 0.64, and 0.87 for holes, against 0.92. Without silica, both were about twice as far off as predicting no change. Against internal photoemission, the conduction edges of insulators other than silica lay 0.5 eV too low on silicon, on average, and 0.5 eV too high on germanium. Barriers for holes were 0.7 eV too high on average, and Al₂O₃'s and HfO₂'s on silicon 0.9 to 2.3 eV too high. Nine of the alloy channels weren't compared, SiGe among them. The channel's gap, which the barrier for electrons subtracts, is unchecked, as are the density, the permittivity and the bonds.", "properties": {}}, "caveats": ["The potential feels no long-range field, and it sets where the ions near the interface end up, and so the interface's dipole. Melting eight pairs again in r²SCAN moved their mean barriers by up to 0.7 eV, and the standard errors leave that out.", "A stack has a gap if r²SCAN gives it over 0.3 eV at its one k-point. The others are averaged in, and the mean is unsound if they are the majority.", "By our own rule, a cell is partly crystallised if its cations' strongest Bragg peak is over half a perfect crystal's. Glassy ones have 0.15 to 0.4 of it, and some lie between.", "The hybrid's gaps of these glasses can miss those of real films by about 2 eV either way. Silica's is 9.9 eV against a measured 8.9 (Afanas'ev and Stesmans, 2000)."], "caution": "Some of these results are doubtful; see the notes after them.", "this_stack": {"electron_barrier_ev": 2.665, "hole_barrier_ev": 2.843, "r2scan_gap_at_one_k_point_ev": 0.05}, "mean_of_all_stacks": {"electron_barrier_ev": 2.5, "hole_barrier_ev": 3.007, "percent_with_a_gap": 90.0}, "partly_crystallised": false, "strongest_bragg_peak_of_the_cations": 0.217, "mean_atom_of_the_channel_faces": {"bonds_to_insulator_anions": 2.0, "bonds_to_insulator_cations": 0.0, "bonds_along_the_face": 0.0, "share_with_under_four_bonds": 0.062}, "largest_force_left_ev_angstrom": 0.729, "quench_ps": 13.8, "structure_from_learned_potential": {"lattice_angstrom": [[11.592, 0.0, 0.0], [0.0, 11.592, 0.0], [0.0, 0.0, 31.362]], "sites_fractional": [["Ge", 0.9879, 0.9954, 0.4625], ["Ge", 0.2852, 0.2979, 0.4726], ["Ge", 0.0421, 0.5077, 0.465], ["Ge", 0.2363, 0.7294, 0.4729], ["Ge", 0.5558, 0.0333, 0.4645], ["Ge", 0.7561, 0.2368, 0.4581], ["Ge", 0.5143, 0.4824, 0.4765], ["Ge", 0.7794, 0.7961, 0.4695], ["Ge", 0.1523, 0.382, 0.4157], ["Sn", 0.3778, 0.1296, 0.4258], ["Ge", 0.1285, 0.8707, 0.4234], ["Sn", 0.3943, 0.6271, 0.4248], ["Ge", 0.6309, 0.3761, 0.4204], ["Sn", 0.8871, 0.1245, 0.4067], ["Ge", 0.64, 0.8845, 0.4166], ["Sn", 0.8784, 0.6261, 0.4248], ["Ge", 0.0193, 0.2669, 0.3688], ["Ge", 0.2483, 0.9971, 0.3748], ["Ge", 0.0048, 0.7535, 0.3729], ["Ge", 0.2621, 0.5106, 0.3699], ["Ge", 0.5034, 0.2551, 0.3728], ["Ge", 0.7487, 0.9966, 0.3655], ["Ge", 0.51, 0.7591, 0.3727], ["Ge", 0.7489, 0.5005, 0.373], ["Ge", 0.125, 0.125, 0.3249], ["Ge", 0.375, 0.375, 0.3249], ["Ge", 0.125, 0.625, 0.3249], ["Ge", 0.375, 0.875, 0.3249], ["Ge", 0.625, 0.125, 0.3249], ["Ge", 0.875, 0.375, 0.3249], ["Ge", 0.625, 0.625, 0.3249], ["Ge", 0.875, 0.875, 0.3249], ["Ge", 0.0041, 0.9959, 0.2803], ["Ge", 0.2459, 0.2541, 0.2803], ["Ge", 0.0041, 0.4959, 0.2803], ["Ge", 0.2459, 0.7541, 0.2803], ["Ge", 0.5041, 0.9959, 0.2803], ["Ge", 0.7459, 0.2541, 0.2803], ["Ge", 0.5041, 0.4959, 0.2803], ["Ge", 0.7459, 0.7541, 0.2803], ["Ge", 0.125, 0.375, 0.2325], ["Sn", 0.375, 0.125, 0.2325], ["Ge", 0.125, 0.875, 0.2325], ["Sn", 0.375, 0.625, 0.2325], ["Ge", 0.625, 0.375, 0.2325], ["Sn", 0.875, 0.125, 0.2325], ["Ge", 0.625, 0.875, 0.2325], ["Sn", 0.875, 0.625, 0.2325], ["Ge", 0.0041, 0.2541, 0.1848], ["Ge", 0.2459, 0.9959, 0.1848], ["Ge", 0.0041, 0.7541, 0.1848], ["Ge", 0.2459, 0.4959, 0.1848], ["Ge", 0.5041, 0.2541, 0.1848], ["Ge", 0.7459, 0.9959, 0.1848], ["Ge", 0.5041, 0.7541, 0.1848], ["Ge", 0.7459, 0.4959, 0.1848], ["Ge", 0.125, 0.125, 0.1401], ["Ge", 0.375, 0.375, 0.1401], ["Ge", 0.125, 0.625, 0.1401], ["Ge", 0.375, 0.875, 0.1401], ["Ge", 0.625, 0.125, 0.1401], ["Ge", 0.875, 0.375, 0.1401], ["Ge", 0.625, 0.625, 0.1401], ["Ge", 0.875, 0.875, 0.1401], ["Ge", 0.0008, 0.9886, 0.094], ["Ge", 0.2519, 0.2542, 0.0965], ["Ge", 0.0005, 0.4991, 0.0949], ["Ge", 0.248, 0.7519, 0.0921], ["Ge", 0.5055, 0.992, 0.095], ["Ge", 0.7474, 0.2526, 0.0945], ["Ge", 0.4964, 0.4995, 0.0946], ["Ge", 0.7467, 0.7583, 0.0926], ["Ge", 0.1269, 0.3737, 0.052], ["Sn", 0.3735, 0.1206, 0.0486], ["Ge", 0.118, 0.8674, 0.0427], ["Sn", 0.3473, 0.6011, 0.0402], ["Ge", 0.6241, 0.3801, 0.0492], ["Sn", 0.8422, 0.0897, 0.0477], ["Ge", 0.6227, 0.8794, 0.0432], ["Sn", 0.8725, 0.624, 0.0437], ["Ge", 0.0044, 0.2238, 0.0211], ["Ge", 0.214, 0.0265, 0.001], ["Ge", 0.0339, 0.7088, 0.9918], ["Ge", 0.1624, 0.4656, 0.9804], ["Ge", 0.5176, 0.2401, 0.0031], ["Ge", 0.7128, 0.0071, 0.9818], ["Ge", 0.5018, 0.734, 0.0011], ["Ge", 0.7064, 0.5275, 0.9985], ["O", 0.943, 0.9595, 0.7519], ["Zr", 0.8375, 0.1004, 0.8865], ["O", 0.8198, 0.4191, 0.7488], ["O", 0.2494, 0.0138, 0.9455], ["Zr", 0.6132, 0.4654, 0.8393], ["Zr", 0.1253, 0.9002, 0.6498], ["O", 0.1241, 0.6497, 0.8569], ["O", 0.3961, 0.3908, 0.4935], ["O", 0.3818, 0.5769, 0.6243], ["Zr", 0.8972, 0.3347, 0.8091], ["O", 0.2447, 0.3389, 0.6198], ["O", 0.5362, 0.9925, 0.6064], ["O", 0.687, 0.5946, 0.7956], ["O", 0.3079, 0.498, 0.8681], ["O", 0.7488, 0.2474, 0.9089], ["O", 0.9966, 0.7572, 0.533], ["Zr", 0.6668, 0.9618, 0.8229], ["Zr", 0.013, 0.2567, 0.5239], ["O", 0.2232, 0.222, 0.703], ["O", 0.6946, 0.1951, 0.7119], ["O", 0.0604, 0.3803, 0.7186], ["O", 0.3954, 0.3813, 0.7008], ["O", 0.5037, 0.0412, 0.8073], ["Zr", 0.0204, 0.8211, 0.8806], ["Zr", 0.4056, 0.8707, 0.8127], ["O", 0.7247, 0.7745, 0.5218], ["Zr", 0.536, 0.6543, 0.7613], ["Zr", 0.3282, 0.8608, 0.9123], ["O", 0.9221, 0.1942, 0.763], ["O", 0.0141, 0.452, 0.518], ["O", 0.3509, 0.7491, 0.8588], ["O", 0.6567, 0.0648, 0.8778], ["O", 0.5247, 0.7539, 0.5689], ["Zr", 0.3822, 0.3638, 0.768], ["Zr", 0.0239, 0.6021, 0.5579], ["O", 0.6755, 0.5925, 0.8743], ["O", 0.4705, 0.2935, 0.9535], ["O", 0.7594, 0.4659, 0.952], ["O", 0.8332, 0.0237, 0.8269], ["O", 0.6701, 0.3811, 0.6718], ["O", 0.1951, 0.2655, 0.9071], ["Zr", 0.6778, 0.6316, 0.5669], ["Zr", 0.0028, 0.7898, 0.7618], ["O", 0.6677, 0.7267, 0.727], ["Zr", 0.9009, 0.8442, 0.5733], ["O", 0.3784, 0.9659, 0.8671], ["O", 0.2899, 0.8462, 0.6169], ["O", 0.912, 0.3248, 0.9965], ["O", 0.0282, 0.092, 0.5026], ["Ti", 0.7576, 0.6933, 0.8415], ["O", 0.1375, 0.6147, 0.4884], ["O", 0.1859, 0.2789, 0.5134], ["Zr", 0.9942, 0.6383, 0.6647], ["Zr", 0.7938, 0.6012, 0.7403], ["O", 0.6265, 0.597, 0.6284], ["O", 0.733, 0.352, 0.8217], ["O", 0.0431, 0.8748, 0.8187], ["Zr", 0.8749, 0.1076, 0.6109], ["O", 0.607, 0.6348, 0.9806], ["O", 0.4374, 0.808, 0.9574], ["O", 0.1069, 0.0283, 0.69], ["O", 0.3713, 0.1744, 0.761], ["Zr", 0.3287, 0.1236, 0.8286], ["O", 0.9036, 0.6787, 0.865], ["O", 0.8753, 0.9104, 0.4862], ["O", 0.3693, 0.7197, 0.7772], ["O", 0.1523, 0.689, 0.7691], ["O", 0.1603, 0.0822, 0.8511], ["Zr", 0.8777, 0.3491, 0.9346], ["Zr", 0.8179, 0.0474, 0.7192], ["O", 0.8461, 0.5982, 0.5669], ["O", 0.3027, 0.0686, 0.6537], ["O", 0.9149, 0.1464, 0.6749], ["O", 0.7427, 0.7893, 0.6012], ["Zr", 0.5406, 0.1166, 0.744], ["O", 0.6571, 0.1394, 0.4827], ["O", 0.556, 0.3015, 0.7638], ["Zr", 0.3461, 0.2479, 0.6578], ["O", 0.8238, 0.6499, 0.6763], ["O", 0.9974, 0.9681, 0.6088], ["O", 0.1646, 0.8289, 0.9108], ["O", 0.6839, 0.0156, 0.7601], ["O", 0.6056, 0.1307, 0.9732], ["O", 0.0432, 0.4593, 0.9431], ["O", 0.5305, 0.3636, 0.8802], ["Zr", 0.0511, 0.2048, 0.714], ["O", 0.3237, 0.2992, 0.8252], ["O", 0.4303, 0.6202, 0.7085], ["O", 0.0121, 0.7507, 0.6158], ["Zr", 0.2197, 0.503, 0.6268], ["Zr", 0.0103, 0.0583, 0.8068], ["Ti", 0.6163, 0.2435, 0.6494], ["Zr", 0.1151, 0.1223, 0.9134], ["O", 0.9163, 0.4202, 0.8738], ["O", 0.1622, 0.6183, 0.9941], ["O", 0.7699, 0.9339, 0.6762], ["O", 0.6171, 0.5113, 0.7256], ["O", 0.2995, 0.7696, 0.5212], ["O", 0.1295, 0.1217, 0.7653], ["O", 0.975, 0.6048, 0.7321], ["O", 0.2522, 0.493, 0.7697], ["Zr", 0.516, 0.4995, 0.6636], ["Zr", 0.3526, 0.7211, 0.5797], ["O", 0.443, 0.9848, 0.7202], ["O", 0.7292, 0.8335, 0.8606], ["O", 0.97, 0.2218, 0.5822], ["O", 0.9712, 0.9808, 0.8978], ["O", 0.2043, 0.6094, 0.5757], ["O", 0.0234, 0.4579, 0.8012], ["Zr", 0.0116, 0.557, 0.8891], ["O", 0.2899, 0.4421, 0.954], ["O", 0.9494, 0.1958, 0.8456], ["O", 0.2844, 0.9685, 0.7858], ["O", 0.5897, 0.5342, 0.5215], ["Zr", 0.6889, 0.777, 0.6646], ["Ti", 0.6827, 0.3572, 0.7309], ["Zr", 0.4321, 0.949, 0.6539], ["O", 0.5678, 0.811, 0.8012], ["O", 0.1079, 0.1379, 0.9872], ["Zr", 0.264, 0.0453, 0.7259], ["O", 0.0493, 0.7941, 0.6953], ["O", 0.9936, 0.7001, 0.9365], ["O", 0.7924, 0.9894, 0.5698], ["O", 0.7198, 0.1834, 0.6149], ["Zr", 0.623, 0.9093, 0.563], ["O", 0.5376, 0.958, 0.5119], ["O", 0.4961, 0.337, 0.6279], ["Zr", 0.2748, 0.7, 0.72], ["Zr", 0.5726, 0.2057, 0.9074], ["O", 0.4138, 0.1755, 0.8839], ["O", 0.1746, 0.5877, 0.6843], ["Zr", 0.2734, 0.6131, 0.8261], ["O", 0.4723, 0.5086, 0.7991], ["Ti", 0.0935, 0.4995, 0.7525], ["O", 0.8529, 0.7283, 0.7831], ["O", 0.8592, 0.2821, 0.4952], ["O", 0.0382, 0.519, 0.6194], ["Zr", 0.3434, 0.3519, 0.8997], ["O", 0.5245, 0.8058, 0.6626], ["O", 0.268, 0.862, 0.6987], ["O", 0.9561, 0.1873, 0.9276], ["O", 0.503, 0.1517, 0.6757]]}, "structure_after_r2scan": {"lattice_angstrom": [[11.592, 0.0, 0.0], [0.0, 11.592, 0.0], [0.0, 0.0, 31.362]], "sites_fractional": [["Ge", 0.9836, 0.9936, 0.4619], ["Ge", 0.2753, 0.2978, 0.4717], ["Ge", 0.0337, 0.5056, 0.4639], ["Ge", 0.2281, 0.7269, 0.471], ["Ge", 0.5502, 0.0308, 0.4647], ["Ge", 0.7491, 0.2351, 0.4578], ["Ge", 0.507, 0.48, 0.4743], ["Ge", 0.7724, 0.7966, 0.4693], ["Ge", 0.1458, 0.3817, 0.415], ["Sn", 0.3741, 0.1293, 0.4262], ["Ge", 0.1249, 0.8707, 0.4226], ["Sn", 0.389, 0.6275, 0.4241], ["Ge", 0.6263, 0.3752, 0.4193], ["Sn", 0.8834, 0.1251, 0.4072], ["Ge", 0.635, 0.8845, 0.4164], ["Sn", 0.8724, 0.6269, 0.4247], ["Ge", 0.0165, 0.2643, 0.3683], ["Ge", 0.2473, 0.9962, 0.3742], ["Ge", 0.0027, 0.7524, 0.3728], ["Ge", 0.2592, 0.5087, 0.3697], ["Ge", 0.501, 0.2528, 0.3725], ["Ge", 0.7475, 0.9955, 0.3659], ["Ge", 0.5079, 0.7581, 0.3718], ["Ge", 0.7463, 0.4988, 0.3723], ["Ge", 0.125, 0.125, 0.3249], ["Ge", 0.375, 0.375, 0.3249], ["Ge", 0.125, 0.625, 0.3249], ["Ge", 0.375, 0.875, 0.3249], ["Ge", 0.625, 0.125, 0.3249], ["Ge", 0.875, 0.375, 0.3249], ["Ge", 0.625, 0.625, 0.3249], ["Ge", 0.875, 0.875, 0.3249], ["Ge", 0.0041, 0.9959, 0.2803], ["Ge", 0.2459, 0.2541, 0.2803], ["Ge", 0.0041, 0.4959, 0.2803], ["Ge", 0.2459, 0.7541, 0.2803], ["Ge", 0.5041, 0.9959, 0.2803], ["Ge", 0.7459, 0.2541, 0.2803], ["Ge", 0.5041, 0.4959, 0.2803], ["Ge", 0.7459, 0.7541, 0.2803], ["Ge", 0.125, 0.375, 0.2325], ["Sn", 0.375, 0.125, 0.2325], ["Ge", 0.125, 0.875, 0.2325], ["Sn", 0.375, 0.625, 0.2325], ["Ge", 0.625, 0.375, 0.2325], ["Sn", 0.875, 0.125, 0.2325], ["Ge", 0.625, 0.875, 0.2325], ["Sn", 0.875, 0.625, 0.2325], ["Ge", 0.0041, 0.2541, 0.1848], ["Ge", 0.2459, 0.9959, 0.1848], ["Ge", 0.0041, 0.7541, 0.1848], ["Ge", 0.2459, 0.4959, 0.1848], ["Ge", 0.5041, 0.2541, 0.1848], ["Ge", 0.7459, 0.9959, 0.1848], ["Ge", 0.5041, 0.7541, 0.1848], ["Ge", 0.7459, 0.4959, 0.1848], ["Ge", 0.125, 0.125, 0.1401], ["Ge", 0.375, 0.375, 0.1401], ["Ge", 0.125, 0.625, 0.1401], ["Ge", 0.375, 0.875, 0.1401], ["Ge", 0.625, 0.125, 0.1401], ["Ge", 0.875, 0.375, 0.1401], ["Ge", 0.625, 0.625, 0.1401], ["Ge", 0.875, 0.875, 0.1401], ["Ge", 0.9991, 0.9906, 0.0946], ["Ge", 0.2508, 0.2561, 0.0957], ["Ge", 0.001, 0.4974, 0.0945], ["Ge", 0.2482, 0.7507, 0.0929], ["Ge", 0.5044, 0.9911, 0.095], ["Ge", 0.7474, 0.2526, 0.0949], ["Ge", 0.4975, 0.4958, 0.0949], ["Ge", 0.7456, 0.7578, 0.0929], ["Ge", 0.1301, 0.379, 0.0488], ["Sn", 0.371, 0.1188, 0.0477], ["Ge", 0.1162, 0.8663, 0.0451], ["Sn", 0.3455, 0.5955, 0.0431], ["Ge", 0.6218, 0.3749, 0.0487], ["Sn", 0.8449, 0.0945, 0.0477], ["Ge", 0.6197, 0.8757, 0.0436], ["Sn", 0.869, 0.6211, 0.0439], ["Ge", 0.0069, 0.2263, 0.0199], ["Ge", 0.2104, 0.0207, 0.002], ["Ge", 0.0243, 0.7177, 0.9946], ["Ge", 0.1551, 0.4728, 0.9747], ["Ge", 0.5149, 0.2356, 0.0025], ["Ge", 0.7144, 0.0047, 0.9836], ["Ge", 0.4999, 0.7263, 0.003], ["Ge", 0.7048, 0.5214, 0.9993], ["O", 0.9398, 0.9448, 0.7515], ["Zr", 0.8345, 0.0925, 0.8861], ["O", 0.8157, 0.4111, 0.7485], ["O", 0.2412, 0.9985, 0.9465], ["Zr", 0.6097, 0.45, 0.838], ["Zr", 0.1121, 0.886, 0.6486], ["O", 0.1162, 0.6632, 0.8505], ["O", 0.3876, 0.3909, 0.4914], ["O", 0.3725, 0.573, 0.625], ["Zr", 0.8921, 0.3205, 0.8075], ["O", 0.2355, 0.3302, 0.6209], ["O", 0.5195, 0.9817, 0.6069], ["O", 0.6837, 0.5823, 0.7966], ["O", 0.24, 0.4819, 0.8649], ["O", 0.744, 0.2425, 0.9064], ["O", 0.9978, 0.7589, 0.5325], ["Zr", 0.6659, 0.9458, 0.8244], ["Zr", 0.004, 0.2516, 0.5245], ["O", 0.2211, 0.214, 0.7048], ["O", 0.6984, 0.1871, 0.723], ["O", 0.0546, 0.3642, 0.7227], ["O", 0.3887, 0.3785, 0.7004], ["O", 0.5002, 0.0277, 0.8085], ["Zr", 0.0136, 0.7982, 0.8841], ["Zr", 0.4025, 0.8611, 0.8141], ["O", 0.7224, 0.7754, 0.5225], ["Zr", 0.5329, 0.6462, 0.7629], ["Zr", 0.3232, 0.8473, 0.9139], ["O", 0.9193, 0.1772, 0.7622], ["O", 0.0039, 0.4524, 0.5171], ["O", 0.3497, 0.7338, 0.8595], ["O", 0.6546, 0.0516, 0.8788], ["O", 0.5173, 0.7424, 0.5673], ["Zr", 0.3738, 0.3536, 0.7684], ["Zr", 0.0224, 0.6015, 0.5561], ["O", 0.6786, 0.5688, 0.8746], ["O", 0.4637, 0.2842, 0.9526], ["O", 0.7523, 0.4552, 0.9527], ["O", 0.8272, 0.0144, 0.8261], ["O", 0.6596, 0.3673, 0.6739], ["O", 0.1953, 0.2496, 0.9079], ["Zr", 0.6667, 0.626, 0.5665], ["Zr", 0.9995, 0.7793, 0.7638], ["O", 0.6658, 0.7222, 0.7296], ["Zr", 0.8858, 0.8246, 0.5731], ["O", 0.3681, 0.9542, 0.868], ["O", 0.2795, 0.8346, 0.6155], ["O", 0.9235, 0.3295, 0.9923], ["O", 0.0234, 0.0901, 0.5021], ["Ti", 0.7684, 0.6683, 0.844], ["O", 0.1298, 0.6127, 0.4867], ["O", 0.1758, 0.2803, 0.5126], ["Zr", 0.9876, 0.6277, 0.6641], ["Zr", 0.7879, 0.5902, 0.7401], ["O", 0.6177, 0.5688, 0.6236], ["O", 0.7258, 0.3317, 0.8177], ["O", 0.0348, 0.8641, 0.819], ["Zr", 0.8655, 0.0943, 0.6126], ["O", 0.6051, 0.628, 0.9817], ["O", 0.4348, 0.7977, 0.9586], ["O", 0.1084, 0.0205, 0.687], ["O", 0.3674, 0.1636, 0.7624], ["Zr", 0.3248, 0.1124, 0.8293], ["O", 0.9122, 0.6424, 0.8687], ["O", 0.8689, 0.9099, 0.4841], ["O", 0.365, 0.7149, 0.7759], ["O", 0.1507, 0.6779, 0.7675], ["O", 0.1586, 0.0756, 0.8505], ["Zr", 0.8735, 0.3485, 0.9321], ["Zr", 0.814, 0.0436, 0.7241], ["O", 0.8459, 0.619, 0.5683], ["O", 0.3132, 0.067, 0.6553], ["O", 0.9092, 0.1349, 0.6759], ["O", 0.723, 0.781, 0.6035], ["Zr", 0.5373, 0.1057, 0.746], ["O", 0.6501, 0.1381, 0.4822], ["O", 0.5448, 0.2991, 0.7657], ["Zr", 0.3414, 0.2429, 0.6588], ["O", 0.8173, 0.6472, 0.6765], ["O", 0.9825, 0.9524, 0.6102], ["O", 0.1625, 0.8107, 0.9108], ["O", 0.6757, 0.994, 0.7606], ["O", 0.6065, 0.1285, 0.9734], ["O", 0.0426, 0.461, 0.934], ["O", 0.5182, 0.3582, 0.8791], ["Zr", 0.0482, 0.1872, 0.714], ["O", 0.3171, 0.2921, 0.8257], ["O", 0.4278, 0.6145, 0.7088], ["O", 0.0112, 0.7398, 0.6156], ["Zr", 0.2131, 0.4943, 0.6258], ["Zr", 0.0087, 0.0412, 0.8087], ["Ti", 0.6032, 0.2441, 0.6449], ["Zr", 0.1083, 0.107, 0.9141], ["O", 0.9082, 0.4009, 0.8688], ["O", 0.1484, 0.6235, 0.9884], ["O", 0.7664, 0.9371, 0.6765], ["O", 0.6141, 0.5066, 0.7256], ["O", 0.2927, 0.7645, 0.5195], ["O", 0.1253, 0.102, 0.7645], ["O", 0.9703, 0.5895, 0.7308], ["O", 0.2476, 0.4848, 0.7678], ["Zr", 0.5084, 0.4939, 0.6645], ["Zr", 0.3443, 0.711, 0.5772], ["O", 0.444, 0.9803, 0.7176], ["O", 0.743, 0.8126, 0.8588], ["O", 0.959, 0.2078, 0.5821], ["O", 0.9748, 0.976, 0.893], ["O", 0.2009, 0.5989, 0.5733], ["O", 0.026, 0.4522, 0.8042], ["Zr", 0.0402, 0.5142, 0.8715], ["O", 0.2851, 0.4449, 0.9494], ["O", 0.9457, 0.1845, 0.8437], ["O", 0.2847, 0.9571, 0.7849], ["O", 0.5864, 0.5302, 0.5188], ["Zr", 0.6911, 0.7829, 0.6687], ["Ti", 0.6756, 0.3453, 0.7334], ["Zr", 0.4168, 0.925, 0.6527], ["O", 0.563, 0.798, 0.8037], ["O", 0.1045, 0.1306, 0.9865], ["Zr", 0.2638, 0.0364, 0.7255], ["O", 0.0458, 0.7821, 0.6955], ["O", 0.9687, 0.7359, 0.9434], ["O", 0.7821, 0.9751, 0.5708], ["O", 0.7113, 0.1712, 0.6148], ["Zr", 0.614, 0.9043, 0.564], ["O", 0.5331, 0.9561, 0.5124], ["O", 0.4844, 0.334, 0.6245], ["Zr", 0.2716, 0.69, 0.7186], ["Zr", 0.569, 0.1985, 0.9076], ["O", 0.4126, 0.1663, 0.8824], ["O", 0.1679, 0.576, 0.6838], ["Zr", 0.2644, 0.6118, 0.824], ["O", 0.4617, 0.504, 0.8019], ["Ti", 0.0899, 0.4891, 0.7517], ["O", 0.8561, 0.7057, 0.7855], ["O", 0.852, 0.2805, 0.4953], ["O", 0.0333, 0.5116, 0.618], ["Zr", 0.3316, 0.3453, 0.8972], ["O", 0.5252, 0.7948, 0.6634], ["O", 0.2673, 0.8522, 0.6969], ["O", 0.9514, 0.1809, 0.9262], ["O", 0.5066, 0.1684, 0.6811]]}, "definitions": "The barrier for holes is the channel's valence edge less the insulator's, and that for electrons is the insulator's conduction edge less the channel's. By our own rule, the glass's valence edge passes over one filled level for every 20 anions, which in oxides usually puts it 0.2 to 0.7 eV under the highest, and with nitrogen can put it further. Its conduction edge passes over up to as many empty levels that are spread over fewer than ten atoms.", "notes_on_the_results": {"caveats": ["The channel has next to no gap in this calculation, and any that the real one has would lower the barrier for electrons."]}, "run_times": ["r²SCAN and HSE06 on the channel's crystal in our DFT code (8 atoms): 55 s on 16 vCPUs (Intel Xeon).", "melt, quench and vibrations of the glass with PET-MAD, 6 runs (99 atoms): 1,673 to 2,534 s each on 4 vCPUs (AMD EPYC, Intel Xeon).", "r²SCAN relaxation of the glass in our DFT code, 6 runs (99 atoms): 88 to 442 s each on 16 vCPUs (AMD EPYC, Intel Xeon).", "levels of the glass in our DFT code, once with HSE06 and twice with dielectric-dependent PBE0, 6 runs (99 atoms): 208 to 513 s each on 16 vCPUs (AMD EPYC, Intel Xeon).", "melt and quench of the insulator on the channel with PET-MAD, 10 runs (230 atoms): 555 to 1,229 s each on 16 vCPUs (AMD EPYC, Intel Xeon).", "r²SCAN relaxation of the stack in our DFT code, 10 runs (230 atoms): 255 to 760 s each on 16 vCPUs (AMD EPYC, Intel Xeon)."]}